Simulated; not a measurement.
{"formula": "Si(CN2)2", "space_group": "Pn-3m", "property": "core-level shift in X-ray photoemission", "of": {"line": "N 1s", "reference": "TiN, in space group 225"}, "method": {"name": "r²SCAN without spin–orbit coupling, with a core electron taken out of one atom in a supercell of 28 atoms, and the valence electrons relaxed (ΔSCF). Our own script subtracts the reference crystal's result", "program": "VASP 6.6.1, with our DFT code and pydefect 0.10.1 for a charged supercell's images", "known_error": "In our tests on 31 lines of mostly covalent crystals with a gap and no oxygen or halogen, it missed the measured shifts by 0.3 eV on average, usually too high, and by about 0.9 in diamond, AlN and ZnS, while in ionic oxides most shifts were about 1 eV too high."}, "notes": ["The hole leaves the supercell charged. The screening part includes a correction of +1.00 eV for its periodic images, with the electrons' permittivity of 2.5 that our DFT code gives in r²SCAN.", "Counted from the valence band's top, as the known error's measurements of such crystals are too, a shift tells as much of that top as of the atom's charge. Counted from the Fermi level, as most spectra are, the line would lie higher by up to that top's real distance from the conduction band. The top is r²SCAN's, whose error differs between kinds of state, so a small shift between two crystals with unlike tops may be the functional's.", "A positive shift is a higher binding energy than the reference's. The initial-state part is from the level's depth in the ground state, and the screening part is positive where the hole is screened less well than in the reference. Satellites, vibrations and surfaces are left out.", "The level's depth is from the crystal's own cell, and the screening part from two runs of the supercell with the same settings, with the hole and without. There the hole's atom is a species of its own, and the others may have softer PAW files.", "The reference was calculated at its measured structure.", "The remaining notes are on the crystal's structure and ground state.", "The gap in r²SCAN is typically 20 to 30% too narrow, by our tests."], "structure": {"origin_choice": 2, "cell": {"a": 6.641}, "sites": [["Si", "2a", 0.25, 0.25, 0.25], ["C", "4b", 0, 0, 0], ["N", "8e", 0.1043, 0.1043, 0.1043]], "relaxed_in": "r²SCAN", "starting_structure": "a calculated one from the Materials Project"}, "values": {"binding_energy_from_the_valence_band_top_eV": 397.49, "binding_energy_shift_eV": 0.32, "initial_state_part_eV": -2.39, "screening_part_eV": 2.71, "counted_from": "the valence band's top", "reference_counted_from": "the Fermi level"}, "ground_state": {"method": "r²SCAN", "program": "our DFT code", "energy_above_hull_meV_per_atom": 222, "magnetic_order": "none"}, "run_times": {"this_property": ["Our DFT code, r²SCAN DFPT permittivity and Born charges with their ground state (14 atoms, 32 k-points, further k-points of its own for the field's response): 12 s on 4 vCPUs (AMD EPYC).", "pydefect, image-charge correction: 1 s on 4 vCPUs (Intel Xeon).", "Its runs, timed or not, include those on its reference."]}}